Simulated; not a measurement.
{"formula": "C14H12Cl6Si2", "space_group": "P-1", "property": "band gap", "method": {"name": "HSE06, without phonons or spin–orbit coupling, but for the values that name the coupling", "program": "dft", "known_error": "In our tests on crystals of molecules or rare-gas atoms, HSE06's gap was 2 to 4.6 eV narrower than our G₀W₀'s and 3.8 narrower than one measured band gap, though 0.3 above one edge of absorption."}, "notes": ["Coordinates of k are in the reciprocal axes of the conventional cell."], "values": {"band_gap_eV": 5.14, "gap_type": "indirect, but nearly direct", "valence_top_at": "zone-boundary point k = (0.5, 0, 0)", "conduction_bottom_at": "zone-boundary point k = (0, 0, 0.5)", "least_direct_gap_eV": 5.15, "least_direct_gap_at": "zone-boundary point k = (0, 0, 0.5)", "band_gap_with_spin_orbit_eV": 5.14}, "structure": {"cell": {"a": 6.306, "b": 8.55, "c": 9.341, "alpha": 80.64, "beta": 70.75, "gamma": 68.39}, "sites": [["Si", "2i", 0.1501, 0.1946, 0.3422], ["C", "2i", 0.0409, 0.1726, 0.866], ["C", "2i", 0.0472, 0.0688, 0.7637], ["C", "2i", 0.1143, 0.9879, 0.4305], ["C", "2i", 0.1274, 0.8813, 0.3113], ["C", "2i", 0.14, 0.6722, 0.1051], ["C", "2i", 0.3122, 0.7276, 0.2781], ["C", "2i", 0.3177, 0.6232, 0.1765], ["H", "2i", 0.1423, 0.5901, 0.0271], ["H", "2i", 0.1782, 0.1325, 0.9227], ["H", "2i", 0.1916, 0.9491, 0.741], ["H", "2i", 0.2711, 0.9251, 0.4716], ["H", "2i", 0.4503, 0.6884, 0.3345], ["H", "2i", 0.4597, 0.5026, 0.1539], ["Cl", "2i", 0.1643, 0.6382, 0.6861], ["Cl", "2i", 0.268, 0.3017, 0.4663], ["Cl", "2i", 0.3965, 0.161, 0.1329]], "relaxed_in": "r²SCAN+rVV10", "starting_structure": "a measured one from the Crystallography Open Database"}, "ground_state": {"method": "r²SCAN+rVV10", "program": "dft", "energy_above_hull_meV_per_atom": 112, "band_gap_eV": 4.39, "magnetic_order": "none"}, "notes_on_the_results": {"notes": ["Spin–orbit coupling doesn't change the gap in r²SCAN on this structure, and so is taken not to change HSE06's.", "The remaining notes are on the crystal's structure and ground state.", "Its volume ends 6% smaller than in the measured structure from which it began. The calculation leaves out thermal and zero-point expansion."]}, "run_times": {"this_property": ["HSE06 single point with band energies (34 atoms, 12 k-points, bands at 7 k-points): 20 s on 16 vCPUs (AMD EPYC).", "r²SCAN single point, 2 runs (34 atoms): 6 s (24 k-points) and 13 s (96 k-points) on 16 vCPUs (AMD EPYC).", "r²SCAN single point with band energies, 2 runs (34 atoms, 24 k-points): 9 s (bands at 30 k-points) and 17 s (bands at 77 k-points) on 16 vCPUs.", "r²SCAN+SOC single point with band energies (34 atoms, 24 k-points, with a search for the band edges over many further k-points): 26 s on 16 vCPUs (AMD EPYC).", "Together these used 24 vCPU-minutes.", "Of these, the runs added for a study of the band edges with spin–orbit coupling (methods run: r²SCAN, r²SCAN+SOC) used 19 vCPU-minutes.", "A calculation may also rest on runs that weren't added for it."]}}